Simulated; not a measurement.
{"material": "amorphous La₃₄Al₇Te₅₉ oxide", "family": "optical oxide films and glasses", "design": {"base": "Te", "second": "La", "second_percent": 34, "third": "Al", "third_percent": 7, "fourth": null, "fourth_percent": 0}, "nominal_atomic_percent": {"Al": 2.5, "La": 12.16, "O": 64.22, "Te": 21.11}, "method": "One cell of this glass, which learned potentials quenched from the melt and DFT then relaxed. One cell's values scatter about the glass's. Springs kept the hot anions from pairing. So fast a quench leaves more disorder than a real glass has, and the composition may really crystallise or unmix. VASP then calculated the cells in r²SCAN+rVV10 at one k-point, without spin. A cell counts as relaxed if no force is over 0.15 eV/Å. A learned potential proposes how the ions follow a strain or a field, and directions in which it slides are pinned. That can leave one cell's modulus a fifth too high. The moduli are Voigt's averages, an upper bound. Neighbours are counted within 1.32 times the cation's usual distance to its three nearest anions, and their means are over the cations. The mean bond length averages each kind of bond's median. The formation energy is from the elements' crystals and molecules, whose runs had their own cutoff and k-meshes, with no correction. The electrons' responses are plain r²SCAN's. The spectrum is of independent electrons on a finer mesh, with the empty bands raised by HSE06's shift. Tauc's line is fitted where α is 30,000 to 200,000 per cm, and no gap is given where it ends well below the cells' lowest transitions. The index is at 633 nm, from ε∞ in a finite field, with that spectrum's dispersion.", "check_against_measurements": {"summary": "Against measurements on dense films and bulk glasses of oxides and oxynitrides, this method's mean error, and its root-mean-square error in a change, were: density 1% low and 5% (45 cases); Young's modulus 18% low and 21% (29 cases); index 1% high and 3% (34 cases); dielectric constant κ 3% low and 37% (76 cases); Tauc gap 13% low and 23% (31 cases, and 1 with no value). Over amorphous materials of all sorts, they were 1% high and 2% for 50 bond lengths, and 1% high and 13% for 53 coordination numbers. No formation energy or thermal conductivity was compared.", "properties": {"density": {"bar": "met", "least_change_taken_as_resolved": "12%"}, "Young's modulus": {"bar": "missed, with an error in a change of 21% (23% among films), against a bar of 11% and 64% for predicting no change", "least_change_taken_as_resolved": "26%"}, "refractive index": {"bar": "missed, with an error in a change of 4.1% among films, against a bar of 3.5% and 19% for predicting no change", "least_change_taken_as_resolved": "7%"}, "dielectric constant κ": {"bar": "missed, with an error in a change of 37% (45% among films), against a bar of 15% and 90% for predicting no change", "least_change_taken_as_resolved": "57%"}, "Tauc gap": {"bar": "missed, with an error in a change of 23%, against a bar of 9% and 39% for predicting no change", "least_change_taken_as_resolved": "26%"}, "mean bond length": {"bar": "missed, with an error in a change of 2.7% among films, against a bar of 2% and 22% for predicting no change", "least_change_taken_as_resolved": "4%"}, "mean coordination number": {"bar": "missed, with an error in a change of 13% (15% among films), against a bar of 10% and 69% for predicting no change", "least_change_taken_as_resolved": "17%"}}}, "known_limit": "In the comparison with measurements, five of nine films with much La or Zr had a calculated κ of 1.6 to 1.8 times the measured one, though two of LaLuO₃ had a third too little. So a rise in κ that comes from adding either may not be real.", "atoms_in_the_cell": {"Al": 2, "La": 12, "O": 63, "Te": 21}, "density_g_per_cm3": 5.166, "youngs_modulus_gpa": 39.036, "mean_coordination": 4.857, "mean_bond_length_angstrom": 2.212, "formation_energy_ev_per_atom": -2.093, "bulk_modulus_gpa": 29.681, "shear_modulus_gpa": 15.239, "failures": [], "structure_from_the_learned_potential": {"cubic_cell_side_angstrom": 11.965, "positions_angstrom": {"Al": [[8.643, 8.038, 2.558], [3.159, 0.444, 5.086]], "La": [[3.136, 8.771, 6.044], [1.485, 10.663, 9.25], [7.978, 2.111, 7.109], [10.506, 10.758, 0.895], [1.973, 4.898, 5.502], [4.349, 0.709, 11.392], [10.124, 8.235, 8.479], [3.845, 4.646, 11.353], [10.909, 4.115, 9.325], [9.885, 4.53, 1.042], [0.851, 1.964, 11.874], [11.887, 7.999, 3.036]], "O": [[7.622, 8.974, 1.144], [4.306, 6.895, 10.537], [8.449, 0.216, 8.563], [6.529, 4.015, 7.685], [8.632, 6.701, 1.31], [3.464, 0.105, 8.935], [7.688, 3.508, 1.419], [0.068, 3.172, 1.894], [9.395, 8.499, 10.939], [7.559, 11.848, 5.915], [7.926, 3.691, 5.265], [4.578, 9.841, 10.996], [3.683, 5.676, 1.55], [1.8, 8.908, 10.844], [4.354, 11.406, 6.043], [11.261, 11.039, 3.735], [9.757, 3.916, 3.304], [3.108, 6.79, 4.144], [3.008, 2.455, 10.611], [7.314, 8.476, 3.697], [6.006, 10.885, 8.072], [2.373, 11.424, 11.775], [3.755, 3.958, 3.847], [0.418, 0.327, 1.584], [1.656, 4.452, 0.241], [9.614, 6.919, 3.666], [3.555, 2.558, 1.319], [3.82, 0.995, 3.574], [0.005, 6.169, 4.719], [9.856, 0.899, 2.196], [6.112, 1.108, 1.083], [5.003, 7.869, 2.039], [1.129, 9.141, 4.77], [9.813, 1.694, 5.135], [0.19, 3.377, 4.848], [0.662, 2.087, 9.371], [9.101, 11.553, 10.897], [1.996, 6.785, 7.015], [6.359, 0.542, 10.212], [11.722, 11.855, 10.932], [3.519, 8.819, 8.466], [0.86, 3.632, 7.318], [8.486, 3.444, 9.284], [10.262, 7.73, 6.203], [8.765, 6.075, 8.231], [10.948, 10.846, 8.633], [10.229, 3.091, 7.281], [0.561, 8.647, 8.442], [2.064, 4.664, 9.484], [1.824, 10.577, 6.869], [3.003, 1.511, 6.479], [5.797, 3.199, 11.275], [3.877, 4.442, 6.845], [1.568, 11.881, 4.606], [10.842, 3.161, 11.354], [11.874, 5.97, 1.695], [8.26, 9.546, 7.721], [4.765, 9.246, 4.392], [8.799, 5.613, 10.904], [11.679, 6.258, 8.815], [10.048, 9.026, 2.262], [0.659, 9.477, 1.266], [5.631, 2.344, 5.773]], "Te": [[4.507, 0.743, 7.483], [1.221, 4.648, 2.046], [7.411, 11.057, 9.69], [5.567, 4.209, 6.048], [4.636, 2.528, 2.851], [8.596, 2.594, 3.859], [11.512, 0.922, 3.138], [6.977, 10.204, 6.494], [7.254, 2.25, 0.084], [2.385, 9.637, 0.479], [7.621, 5.118, 9.367], [4.556, 6.21, 3.081], [1.471, 7.006, 8.84], [2.259, 2.932, 8.744], [11.626, 2.321, 6.266], [5.865, 9.374, 2.876], [0.372, 10.702, 5.538], [10.379, 0.371, 9.625], [4.894, 8.483, 9.741], [7.951, 7.602, 11.726], [10.156, 6.103, 5.285]]}}, "structure_relaxed_by_dft": {"cubic_cell_side_angstrom": 12.024, "positions_angstrom": {"Al": [[8.711, 8.085, 2.534], [3.176, 0.445, 5.1]], "La": [[3.092, 8.816, 6.09], [1.465, 10.728, 9.286], [8.029, 2.132, 7.172], [10.593, 10.914, 0.979], [1.966, 4.933, 5.544], [4.357, 0.723, 11.427], [10.175, 8.261, 8.523], [3.831, 4.695, 11.391], [10.973, 4.134, 9.335], [9.937, 4.533, 1.051], [0.873, 2.01, 11.917], [11.94, 8.061, 3.001]], "O": [[7.647, 8.944, 1.14], [4.262, 6.944, 10.565], [8.484, 0.225, 8.672], [6.56, 4.052, 7.692], [8.763, 6.73, 1.295], [3.447, 0.087, 8.947], [7.75, 3.502, 1.401], [0.074, 3.202, 1.926], [9.309, 8.416, 10.883], [7.672, 11.966, 6.007], [7.962, 3.602, 5.291], [4.53, 9.865, 11.031], [3.721, 5.679, 1.569], [1.759, 8.981, 10.904], [4.354, 11.455, 6.07], [11.341, 11.17, 3.689], [9.76, 3.986, 3.324], [3.058, 6.799, 4.126], [3.034, 2.478, 10.649], [7.372, 8.461, 3.694], [6.094, 10.94, 8.095], [2.376, 11.503, 11.793], [3.697, 3.924, 3.862], [0.511, 0.396, 1.603], [1.669, 4.47, 0.256], [9.699, 7.02, 3.688], [3.517, 2.532, 1.326], [3.829, 1.013, 3.592], [0.017, 6.256, 4.738], [10.037, 1.042, 2.209], [6.12, 1.169, 1.028], [5.001, 7.884, 2.111], [1.076, 9.195, 4.768], [9.96, 1.731, 5.112], [0.164, 3.483, 4.915], [0.701, 2.055, 9.408], [9.158, 11.564, 10.981], [2.002, 6.821, 7.069], [6.357, 0.501, 10.265], [11.759, 11.941, 11.032], [3.522, 8.865, 8.496], [0.865, 3.616, 7.364], [8.52, 3.441, 9.306], [10.297, 7.758, 6.251], [8.928, 6.038, 8.348], [11.008, 10.91, 8.731], [10.307, 3.017, 7.335], [0.561, 8.675, 8.497], [2.051, 4.657, 9.536], [1.763, 10.609, 6.888], [2.983, 1.49, 6.508], [5.824, 3.299, 11.328], [3.904, 4.468, 6.848], [1.604, 11.898, 4.615], [10.95, 3.254, 11.395], [11.958, 6.008, 1.694], [8.347, 9.632, 7.773], [4.858, 9.118, 4.519], [8.767, 5.532, 11.002], [11.755, 6.279, 8.835], [10.104, 9.105, 2.241], [0.668, 9.582, 1.263], [5.625, 2.324, 5.859]], "Te": [[4.478, 0.736, 7.504], [1.225, 4.68, 2.053], [7.434, 11.102, 9.746], [5.587, 4.185, 6.068], [4.598, 2.55, 2.849], [8.694, 2.589, 3.872], [11.682, 0.996, 3.153], [7.096, 10.309, 6.543], [7.26, 2.309, 0.044], [2.377, 9.724, 0.45], [7.688, 5.123, 9.407], [4.537, 6.228, 3.122], [1.469, 7.044, 8.886], [2.27, 2.939, 8.788], [11.7, 2.33, 6.272], [5.883, 9.349, 2.975], [0.362, 10.772, 5.52], [10.409, 0.358, 9.725], [4.878, 8.519, 9.78], [7.94, 7.561, 11.809], [10.236, 6.171, 5.285]]}}, "run_times": ["melt and quench on the learned potential PET-MAD-S 1.6 (with VASP's single points, to correct its pressure), 6 runs (98 to 103 atoms): 3,848 to 8,140 s each on 4 vCPUs (AMD EPYC, Intel Xeon).", "r²SCAN+rVV10 relaxation in VASP, 6 runs (98 to 103 atoms): 881 to 2,777 s each on 16 vCPUs (AMD EPYC).", "r²SCAN response to a field in VASP, 4 runs (98 to 103 atoms): 1,598 to 5,006 s each on 16 vCPUs (AMD EPYC, Intel Xeon).", "r²SCAN+rVV10 force constants in VASP, 4 runs (98 to 103 atoms): 1,165 to 1,629 s each on 16 vCPUs (AMD EPYC).", "r²SCAN+rVV10 elastic constants in VASP, 6 runs (98 to 103 atoms): 1,545 to 3,472 s each on 16 vCPUs (AMD EPYC).", "HSE06 levels in VASP, 4 runs (98 to 103 atoms): 267 to 564 s each on 16 vCPUs (AMD EPYC).", "r²SCAN optical spectrum in VASP, 4 runs (98 to 103 atoms): 639 to 1,551 s each on 16 vCPUs (AMD EPYC, Intel Xeon)."]}